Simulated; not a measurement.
{"material": "amorphous Ge₄₄Si₂₁Te₂₃Se₁₂", "nominal_atomic_percent": {"Ge": 44.0, "Se": 12.0, "Si": 21.0, "Te": 23.0}, "how_its_cells_were_made": "A learned potential (a NEP) cooled 6 melts of about 100 atoms (starting temperature 1200 K) at 0.7 K/ps, under 0.3 GPa, and another, PET-MAD, annealed them. VASP, in r²SCAN+rVV10 without spin, then relaxed each glass's atoms and volume at 0 K. The melts were cooled under a load, which was chosen to bring six trial glasses near their measured densities. So fast a quench leaves more disorder than a real glass has, and the composition may really crystallise or unmix.", "cell": "Number 6 of 6. One cell's values scatter about the glass's.", "atoms_in_the_cell": {"Ge": 44, "Se": 12, "Si": 21, "Te": 23}, "structure": {"method": "A learned potential's quench, last relaxed in r²SCAN+rVV10 by our DFT code.", "cubic_cell_side_angstrom": 13.889, "positions_angstrom": {"Ge": [[9.06, 4.62, 13.79], [9.78, 1.57, 6.42], [12.15, 6.78, 0.8], [6.3, 6.82, 10.02], [7.37, 13.49, 2.5], [5.55, 3.3, 9.63], [4.47, 12.82, 7.95], [6.53, 7.37, 5.26], [10.66, 6.22, 12.82], [12.02, 4.92, 11.23], [2.57, 11.91, 2.7], [2.91, 2.28, 0.8], [8.93, 12.14, 10.79], [7.71, 2.54, 8.81], [1.47, 5.41, 10.96], [11.13, 6.09, 2.9], [11.51, 8.03, 4.37], [3.59, 9.39, 5.34], [9.4, 12.26, 13.19], [10.72, 3.73, 7.34], [6.81, 5.21, 6.47], [9.91, 7.63, 7.44], [9.06, 9.73, 10.11], [13.2, 9.68, 3.24], [3.33, 10.46, 7.52], [8.61, 4.7, 7.99], [12.67, 9.19, 0.79], [10.49, 10.04, 13.7], [0.95, 9.77, 9.59], [10.49, 13.14, 7.15], [11.37, 3.16, 9.62], [1.34, 3.37, 9.37], [2.4, 7.05, 13.5], [0.46, 5.71, 0.65], [12.7, 8.86, 10.74], [6.83, 1.93, 13.45], [1.88, 10.95, 13.11], [6.96, 6.71, 2.81], [1.48, 2.18, 5.29], [13.31, 1.75, 9.07], [9.46, 1.85, 10.42], [9.51, 8.32, 12.15], [8.89, 5.2, 2.35], [1.81, 9.75, 3.67]], "Se": [[5.49, 5.36, 1.4], [4.37, 3.31, 4.46], [12.64, 7.12, 6.33], [8.3, 11.9, 7.22], [0.67, 8.79, 13.01], [11.68, 2.43, 2.95], [5.08, 5.29, 8.27], [9.54, 13.45, 3.5], [9.57, 8.95, 5.37], [8.52, 5.69, 10.17], [13.28, 6.5, 9.86], [12.78, 12.02, 3.67]], "Si": [[10.38, 13.63, 9.58], [3.57, 10.7, 0.95], [12.49, 4.39, 3.88], [6.0, 12.7, 4.31], [12.6, 4.76, 6.2], [7.34, 1.48, 6.71], [6.85, 5.53, 13.41], [5.86, 10.39, 0.53], [7.3, 7.82, 13.0], [6.01, 13.68, 12.86], [9.75, 1.78, 4.07], [6.66, 1.85, 1.97], [7.24, 12.28, 0.42], [4.41, 1.78, 2.68], [3.94, 13.57, 3.75], [9.07, 2.36, 12.75], [0.48, 12.83, 2.19], [8.0, 3.16, 3.38], [6.53, 13.17, 6.56], [6.55, 3.16, 5.24], [7.2, 8.6, 1.34]], "Te": [[10.52, 0.67, 0.05], [3.25, 8.29, 1.9], [6.5, 13.08, 10.43], [0.8, 1.43, 2.32], [2.32, 11.74, 10.72], [5.24, 3.86, 12.25], [3.55, 13.78, 13.46], [2.98, 8.23, 8.98], [13.12, 1.26, 6.49], [1.2, 4.61, 6.99], [11.22, 9.79, 8.59], [0.72, 10.99, 7.29], [3.43, 1.78, 9.39], [12.8, 13.42, 10.36], [0.97, 4.94, 3.11], [5.52, 9.36, 12.08], [5.85, 10.2, 4.12], [9.35, 9.7, 2.14], [0.07, 3.74, 12.74], [7.26, 8.8, 8.38], [13.73, 12.47, 13.69], [2.75, 13.69, 5.97], [3.92, 6.85, 5.3]]}}, "density": {"method": "The volume that VASP's r²SCAN+rVV10 gave after the learned potential's quench.", "known_error": "It was about 4% under the measured density in 32 chalcogenide glasses and films.", "g_per_cm3": 4.75}, "thermal_conductivity": {"method": "Calculated by the harmonic theory of Allen and Feldman, in r²SCAN+rVV10 without spin, by our plane-wave PAW DFT code. That relaxed the cell's atoms again at its volume, to 0.003 eV/Å, and found its force constants by perturbation theory, at 300 eV and Γ. They were interpolated to 4×4×4 wavevectors, with the long-ranged forces of the Born charges. A mode's diffusivity sums its couplings to the others by the heat flux, and we gave that sum's delta function a Gaussian's standard deviation of 0.5 meV, which is four spacings of the lower half of the modes. The modes have Bose–Einstein statistics, and the structure is frozen at every temperature. Anharmonicity, the long free paths of sound waves, any electrons' heat and a film's interfaces are left out.", "known_error": "It usually reads low, and it failed its check on changes. For about 35 chalcogenide glasses and films at room temperature, it gave a median of about 0.75 of the measured value, and 0.6 to 1.15 for eight in ten. Most bulk selenides read about 0.7, as did Ge₂Sb₂Te₅, the best-measured film, while one laboratory's films and two Te-rich glasses mostly read high. It followed the changes among bulk Ge–Ga–Se glasses, but among like tellurides it did worse than assuming none. Other temperatures are unchecked, and many such glasses soften or crystallise below 600 K.", "at_300_k_w_per_m_k": 0.19, "along_x_y_and_z_at_300_k_w_per_m_k": [0.174, 0.192, 0.203], "by_temperature_w_per_m_k": {"100 K": 0.165, "150 K": 0.179, "200 K": 0.185, "250 K": 0.188, "300 K": 0.19, "400 K": 0.192, "500 K": 0.192, "600 K": 0.193}}, "dielectric_response": {"method": "Perturbation theory in r²SCAN+rVV10 by our DFT code, on one shifted k-point, with the ions' part from the harmonic modes at Γ. One soft mode can dominate that part in a cell.", "known_error": "These weren't checked against measurements, and defect levels in a quenched cell's gap can inflate them. In 99 chalcogenide cells the electronic constant was a median 6% above that of a method in VASP, and the static one 9%. In this cell, the program warned that the k-points may be too few for this response.", "electronic_dielectric_constant": 14.7, "static_dielectric_constant": 19.7, "mean_born_charges_e": {"Ge": 0.97, "Se": -1.94, "Si": 0.8, "Te": -1.58}}, "run_times": ["r²SCAN+rVV10 relaxation, perturbation theory with a field and Allen–Feldman sums in our DFT code (100 atoms): 775 s on 16 vCPUs (AMD EPYC)."]}